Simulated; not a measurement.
{"formula": "Am3TaO7", "space_group": "Cmcm", "property": "electric field gradients and quadrupole couplings", "method": {"name": "r²SCAN", "program": "dft", "known_error": "In our tests on 74 crystals, none a known magnet or with a U, 83 quadrupole couplings lay typically 10% from the measured ones, but small ones can be far off, and in four salts with nearly degenerate d orbitals Fe's Mössbauer splittings were mostly 1.6 to 3 times too large."}, "notes": ["The gradients are for atoms at rest. Vzz is the tensor's principal value of largest size. A coupling is the size of eQVzz/h, for the isotope's tabulated quadrupole moment Q (Stone, IAEA, INDC(NDS)-0833, 2021). A site's number counts its element's sites in the structure's order.", "Spin–orbit coupling is left out, which can move the gradients at and beside Am and Ta. In our tests it moved some heavy elements' by next to nothing, and Bi's in Bi₂Se₃ by over half.", "The gradients are those of the magnetic state, whose order, uneven filling of the orbitals or slight distortion can give a site a gradient or an asymmetry that the structure's symmetry forbids. Where it makes a site's atoms differ, the largest is given. An NQR line leaves out the hyperfine field of that order, which would split it.", "The remaining notes are on the crystal's structure and ground state.", "Nearly all the compounds of Am from which the hull is built are copies of like elements' compounds, so a missing competing phase is likelier than usual.", "A partly filled 5f shell has several states in r²SCAN, and a calculation can end in one that is up to 0.1 eV per atom above the lowest, with another gap and another ranking of the magnetic orders. In our tests against measurement, r²SCAN bound trivalent americium too weakly, by about 0.8 eV for each Am atom, and tetravalent by 0.4. So it can make americium divalent where it really isn't.", "The ground state's moments on americium are the spins alone, without the orbital moments that spin–orbit coupling brings. In trivalent americium, the usual kind, the orbital moment cancels the spin, so americium may really have no moment.", "r²SCAN puts the filled 5f levels of americium too high and the empty ones too low, so the real gap may be much wider than r²SCAN's, as it was by 1.5 to 2 eV in our tests of three dioxides.", "The ground state's two gaps alone don't show whether spin–orbit coupling has inverted the bands.", "r²SCAN can choose the wrong magnetic order, or give one to a crystal that really has none."], "caution": "Some of these results are doubtful; see the notes after them.", "structure": {"cell": {"a": 7.482, "b": 10.825, "c": 7.702}, "sites": [["Am", "4a", 0, 0, 0], ["Am", "8g", 0.2347, 0.2657, 0.25], ["Ta", "4b", 0, 0.5, 0], ["O", "4c", 0, 0.1326, 0.25], ["O", "4c", 0, 0.4463, 0.25], ["O", "4c", 0, 0.8709, 0.25], ["O", "16h", 0.1952, 0.3774, 0.5285]], "relaxed_in": "r²SCAN", "starting_structure": "a guess, made by putting other elements into another crystal's structure, with its cell estimated from like compounds, by learned potentials and a fit to DFT's volumes"}, "values": {"sites": {"Am1": {"Vzz_1e21_V_per_m2": null}, "Am2": {"Vzz_1e21_V_per_m2": null}, "Ta": {"Vzz_1e21_V_per_m2": 24.9, "asymmetry": 0.56, "isotope": "181Ta", "quadrupole_coupling_size_MHz": 1910, "highest_NQR_line_MHz": 396}, "O1": {"Vzz_1e21_V_per_m2": -1.64, "asymmetry": 0.09, "Vzz_axis": "along a", "isotope": "17O", "quadrupole_coupling_size_MHz": 1.02, "highest_NQR_line_MHz": 0.304}, "O2": {"Vzz_1e21_V_per_m2": -2.06, "asymmetry": 0.15, "Vzz_axis": "along a", "isotope": "17O", "quadrupole_coupling_size_MHz": 1.28, "highest_NQR_line_MHz": 0.382}, "O3": {"Vzz_1e21_V_per_m2": -0.175, "asymmetry": 0.8, "Vzz_axis": "along b", "isotope": "17O", "quadrupole_coupling_size_MHz": 0.108, "highest_NQR_line_MHz": 0.03}, "O4": {"Vzz_1e21_V_per_m2": 1.67, "asymmetry": 0.56, "Vzz_axis": "at 57° to its shortest bond (to Ta)", "isotope": "17O", "quadrupole_coupling_size_MHz": 1.04, "highest_NQR_line_MHz": 0.295}}}, "ground_state": {"method": "r²SCAN", "program": "dft", "energy_above_hull_meV_per_atom": 0, "magnetic_order": "ferromagnetic"}, "notes_on_the_results": {"notes": ["In 10²¹ V/m², Vzz comes out as −38.2 (asymmetry 0.58) at Am1 and +35.0 (asymmetry 0.65) at Am2. That isn't given as a value, since the f shell may be partly filled, and this calculation can't be relied on for which of its orbitals are filled.", "By Löwdin's projections, O1's p orbital along the axis of Vzz holds 1.63 electrons, and the two across it 1.61 each on average; O2's p orbital along the axis of Vzz holds 1.69 electrons, and the two across it 1.64 each on average; O4's p orbital along the axis of Vzz holds 1.63 electrons, and the two across it 1.65 each on average. These counts move charge from anions to cations, so they compare only between sites with like neighbours, and to about 0.03 electron. In our tests an imbalance of under 0.2 electron followed the gradient poorly.", "Where the asymmetry is near 1, Vzz's sign and axis say little."]}, "run_times": {"this_property": ["r²SCAN single point with electric field gradients (22 atoms, 128 k-points, spin-polarised): 64 s on 16 vCPUs (Intel Xeon).", "r²SCAN single point (22 atoms, 128 k-points, spin-polarised): 63 s on 16 vCPUs (Intel Xeon).", "Together these used 34 vCPU-minutes."]}}